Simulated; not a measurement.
{"formula": "MgSe2O5", "space_group": "Pbcn", "property": "electronic permittivity and Born charges", "method": {"name": "HSE06 perturbation theory, with the ions held, on the structure from r²SCAN", "program": "dft", "known_error": "In our tests of HSE06 on 19 crystals without moments, the electronic permittivity was typically 2% from the measured one, and at worst 35% too low."}, "notes": ["Those differ slightly, which adds to the error of any difference between the runs, and can by itself fail a check.", "The indices and the reflectance, at normal incidence, hold well below the gap and above the vibrations, and the polarisability is by Clausius and Mossotti's relation. A single permittivity is a mean over directions, and the single index and the reflectance follow from the mean electronic permittivity. The principal indices are listed lowest first, and the birefringence is their spread.", "Tensors have x along a and y in the plane of a and b, and a Born tensor is that of the atom at its site's listed position, with a row for each direction of the field. An element's sites are numbered in the structure's order.", "The structure's stability wasn't tested in HSE06.", "The remaining notes are on the crystal's structure and ground state.", "The gap in r²SCAN is typically 20 to 30% too narrow, by our tests."], "caution": "Some of these results are doubtful; see the notes after them.", "values": {"electronic_permittivity": 3.32, "refractive_index": 1.82, "principal_refractive_indices": [1.809, 1.822, 1.836], "birefringence": 0.027, "reflectance_below_the_gap": 0.085, "electronic_polarisability_Å3_per_formula_unit": 11.2, "electronic_permittivity_tensor": [[3.37, 0, 0], [0, 3.27, 0], [0, 0, 3.32]], "born_charges_e": [{"site": "Mg", "mean": 2.42, "tensor": [[2.46, 0, 0.1], [0, 2.69, 0], [0.28, 0, 2.11]]}, {"site": "Se", "mean": 3.07, "tensor": [[3.19, -0.6, -1.12], [-0.02, 2.97, 0.21], [-1.0, 0.09, 3.06]]}, {"site": "O1", "mean": -1.99, "tensor": [[-1.92, 0, 2.17], [0, -1.36, 0], [0.92, 0, -2.68]]}, {"site": "O2", "mean": -1.67, "tensor": [[-2.2, -0.69, 0.06], [-0.96, -1.64, 0.29], [-0.55, -0.11, -1.17]]}, {"site": "O3", "mean": -1.62, "tensor": [[-1.27, 0.34, -0.31], [0.37, -2.0, 0.9], [-0.27, 0.53, -1.6]]}]}, "structure": {"cell": {"a": 6.825, "b": 10.39, "c": 6.044}, "sites": [["Mg", "4c", 0, 0.0601, 0.25], ["Se", "8d", 0.1329, 0.3456, 0.0304], ["O", "4c", 0, 0.4315, 0.25], ["O", "8d", 0.1576, 0.0679, 0.5477], ["O", "8d", 0.1912, 0.2086, 0.1572]], "relaxed_in": "r²SCAN", "starting_structure": "a calculated one from the Materials Project"}, "ground_state": {"method": "r²SCAN", "program": "dft", "energy_above_hull_meV_per_atom": 0, "magnetic_order": "none"}, "notes_on_the_results": {"notes": ["The field's k-mesh was a little too coarse. So HSE06's response is corrected by two thirds of the change that r²SCAN shows from that mesh to a converged one, since HSE06's electronic permittivity changed by about that share in our tests. Uncorrected, the mean electronic permittivity is 3.30."]}, "run_times": {"this_property": ["HSE06 single point (32 atoms, 8 k-points): 23 s on 16 vCPUs (AMD EPYC).", "HSE06 DFPT permittivity and Born charges with their ground state (32 atoms, 8 k-points): 18 min on 16 vCPUs (AMD EPYC).", "r²SCAN DFPT permittivity and Born charges with their ground state (32 atoms, 8 k-points): 91 s on 16 vCPUs (AMD EPYC).", "r²SCAN DFPT permittivity and Born charges with their ground state (32 atoms, 24 k-points, further k-points of its own for the field's response): 32 s on 16 vCPUs (AMD EPYC).", "Together these used 5.4 vCPU-hours."]}}